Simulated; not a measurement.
{"formula": "ZnSb2O4", "space_group": "P4_2/mbc", "property": "point defect", "of": {"defect": "Zn on Sb's site"}, "method": {"name": "r²SCAN supercell at one k-point, searched from several starting structures in PBEsol, relaxed in VASP, given its energies by single points in our DFT code, corrected for its size, and set against HSE06's band edges", "program": "VASP 6.6.1 for the supercells' structures, with our DFT code for their energies, our DFT code for the band edges and the permittivity, and pydefect 0.10.1 for the correction", "known_error": "This sort of defect wasn't checked systematically, but donors' levels deeper than 0.1 eV were 0.4 eV from measured ones on average, and anion vacancies' 0.6 eV, and localised holes were up to 0.8 eV too deep; formation energies were 0.5 eV off for Schottky and Frenkel pairs, nearly all in halides, and a like calculation of neutral oxygen vacancies was 0.8 eV off. All those tests but the oxygen vacancies' had VASP's energies for the supercells, and not our DFT code's. The cells weren't relaxed again in our DFT code, which would usually change the energies only slightly."}, "notes": ["Charges from +1 to −1 were calculated, in a supercell of 56 atoms whose images lie 10.4 Å apart. There, at one mean-value k-point, away from Γ, VASP relaxed nine defect structures with PBEsol, and then, with r²SCAN, the best at each charge that the defect held. A relaxation stops, often at its first step in the second functional, once it is predicted to gain under 4 meV more in the first or 8 meV in the second, and that gain is counted. One that runs out of steps may have up to 50 meV left. The size correction (after Kumagai and Oba) uses a static permittivity of 10.3 to 11.8 by axis.", "The remaining notes are on the crystal's structure and ground state.", "The gap in r²SCAN is typically 20 to 30% too narrow, by our tests."], "caution": "Some of these results are doubtful; see the notes after them.", "values": {"host_band_gap_eV": 3.63, "stable_charges": [1, 0, -1], "transition_levels": [{"charges": "+1/0", "above_valence_band_eV": null, "below_conduction_band_eV": null}, {"charges": "0/-1", "above_valence_band_eV": 1.05, "below_conduction_band_eV": 2.58, "kind": "hole localised at the defect"}], "formation_energy_with_fermi_level_at_valence_band_top_eV": {"+1": null, "0": 2.22, "-1": 3.27}, "formation_energy_with_fermi_level_in_mid_gap_eV": 1.45, "growth_for_these_energies": {"favours_the_defect": "most", "chemical_potentials_from_elements_at_0_K_eV": {"Zn": -1.15, "Sb": -0.35}, "in_equilibrium_with": ["solid Zn₇Sb₂O₁₂"]}, "opposite_growth": {"chemical_potentials_from_elements_at_0_K_eV": {"Zn": -0.99, "Sb": 0.0}, "in_equilibrium_with": ["elemental Sb", "solid Sb₂O₃ from the Materials Project"], "adds_to_formation_energy_eV": 0.19}, "unpaired_electrons": {"+1": null, "0": 1, "-1": 0}}, "structure": {"cell": {"a": 8.559, "c": 5.949}, "sites": [["Zn", "4d", 0, 0.5, 0.25], ["Sb", "8h", 0.1633, 0.1782, 0], ["O", "8g", 0.1806, 0.6806, 0.25], ["O", "8h", 0.138, 0.4043, 0]], "relaxed_in": "r²SCAN", "starting_structure": "a measured one from the Crystallography Open Database"}, "ground_state": {"method": "r²SCAN", "program": "our DFT code", "energy_above_hull_meV_per_atom": 0, "magnetic_order": "none"}, "notes_on_the_results": {"notes": ["Aligned by the mean electrostatic potential, HSE06's valence-band top lies 0.43 eV below r²SCAN's, and its conduction-band bottom 0.18 eV above r²SCAN's, whose gap is 3.02 eV with the supercell's settings. These values leave out spin–orbit coupling, which hardly changes the ground state's gap. Unless it is said below, a deep level stays put while those edges move, so its depth changes by that edge's shift.", "The formation energies and levels are from single points in our DFT code with r²SCAN, at the same k-point, on the structures that VASP relaxed: the perfect cell's and the defect's at charges of +1, 0 and −1, and also as the trapped hole distorts it. The elements' energies are our DFT code's too, as the chemical potentials are. The structures, the spins, the orbitals that decide which states count and the relaxation that follows a capture are VASP's. So are r²SCAN's own gap and band edges above, and the energy by which the perfect crystal traps a carrier, which therefore compares only roughly with the energies here.", "The level (+1/0) isn't settled, since if the localised hole comes out too deep, it comes out too near the valence band. At the level (0/−1) the hole is localised on and around one Sb (one with 4 O neighbours). Its energy is taken from the orbital that it empties, in the distorted cell with that orbital filled, since r²SCAN would spread it out, and moves with the valence-band top from r²SCAN to HSE06. In our tests holes that spread this far over their neighbours came out 0.2 to 0.3 eV too deep in a cell of the usual size.", "At a charge of −1, it has 3 O at 1.88 Å, where Sb had 3 O at 1.95 to 2.00 Å, and lies 0.8 Å off the site. At a charge of +1, it has 4 O at 1.86 to 2.16 Å, where Sb had 3 O at 1.95 to 2.00 Å, and lies 1.3 Å off the site, and one O atom has moved 1.8 Å off its site. At a charge of 0 the defect has the localised hole. 26% of its orbital is on one Sb, with 45% in all on two O nearby. The Sb's 4 bonds to O, of 1.99 to 2.47 Å, shorten by between 0.04 and 0.33 Å. The Sb moves 0.23 Å relative to those neighbours.", "The following capture's numbers are only for information, and aren't settled, since the carrier is loosely trapped, and in GaN such a one's emission came out 0.8 eV too low. At a charge of 0 the defect can capture an electron from the conduction-band bottom, which frees 2.58 eV. The atoms then move, by 3.5 amu^½ Å in mass-weighted distance, and give 0.88 eV to phonons, so the emission peaks at 1.70 eV. Of that relaxation, 0.26 eV is the correction for the cell's size, mostly for the ions' polarisation beyond it. The motion and its forces are only those within the cell. By the forces that set off that motion, the phonons' mean energy is 51 meV, and so the Huang–Rhys factor is 17. That makes the band 0.50 eV wide at half its height in the cold, and 0.58 eV at 300 K. The two states' parabolas cross 0.81 eV up, which is the classical barrier to capture without light. Any error in HSE06's gap passes into these energies.", "By this method a hole also traps itself in the perfect crystal, by 0.32 eV, so no more than the rest of its depth binds it to the defect.", "O₂ is taken as no richer than at 1000 K and 1 bar, and all else is at 0 K. With the Fermi level less than 0.36 eV below the conduction-band bottom its energy is below zero, so it would form until it had pushed the Fermi level back.", "The charge 0 is stable by only 0.26 eV, which is within this method's error, so it may not be stable at all. This Zn has no valence electron left to give once the defect's charge is −1, so at +1 the further holes are on the host's atoms. Only the nearest neighbours are listed, so longer bonds may be left out. HSE06 often makes so wide a gap too narrow, by a few tenths of an eV or, in the widest, by over 2 eV, so levels may lie further from one edge or both than is given, and one just inside the true gap may be missed. The edges' error also passes into the formation energies of charged states, and of those with a shallow or localised carrier.", "With two or more holes, this defect may have a lower structure than the search found, since two O atoms can then bond, and not every pair was tried. So the values that this is likeliest to change aren't given, and the others are for the structures that were found.", "The remaining notes are on the crystal's structure and ground state.", "Learned potentials relaxed some other structures of this formula and put them higher, and DFT didn't calculate them, so one may still be lower."]}, "run_times": {"this_property": ["Our DFT code, r²SCAN single point (28 atoms, 24 k-points): 15 s on 4 vCPUs (AMD EPYC).", "Our DFT code, HSE06 single point with band energies (28 atoms, 16 k-points, bands at 2 k-points): 1.8 min on 16 vCPUs (AMD EPYC).", "Our DFT code, r²SCAN single point with band energies (28 atoms, 54 k-points, bands at 4 k-points): 21 s on 4 vCPUs (AMD EPYC).", "Our DFT code, r²SCAN DFPT Γ-point phonons, permittivity and Born charges with their ground state (28 atoms, 24 k-points, further k-points of its own for the field's response): 74 s on 16 vCPUs (AMD EPYC).", "pydefect, finite-size charge corrections, 15 runs: 2 to 4 s each on 4 vCPUs (AMD EPYC), summing to 35 s.", "Our DFT code, r²SCAN single point, 5 runs (56 atoms, 1 k-point): from 15 s (charged cell) to 34 s (spin-polarised) on 4 vCPUs (Intel Xeon), summing to 1.7 min.", "Our DFT code, r²SCAN single point with band energies (28 atoms, 54 k-points, bands at 12 k-points): 39 s on 4 vCPUs (Intel Xeon).", "Its runs, timed or not, include those on the perfect crystal, and any on an element, but not those behind its hull of competing phases."]}}